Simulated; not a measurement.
{"material": "amorphous SiO₂/largely crystalline HfO₂ with an oxide layer of 50% B and 50% Sr", "family": "dipole layers between amorphous silica and largely crystalline hafnia", "design": {"dopant": "B", "codopant": "Sr", "share": 50}, "added_cations_1e14_per_cm2": {"B": 3.63, "Sr": 3.63}, "method": "Learned potentials made this structure. NEP89 quenched the two films, and PET-MAD relaxed them, and then, with every mass set to 25 u, melted the middle of the stack at 5000 K, held it at 3200 K for 4.5 ps, cooled it to 1400 K in 9 ps and then to 100 K, and relaxed it. r²SCAN at 500 eV (PAW, Γ point, dipole correction) then relaxed it for up to 12 steps, towards 0.12 eV/Å. Atoms tagged 0 stayed where the potentials put them, and those tagged 2 moved as one body. The undoped stacks' and crystalline oxides' values were calculated beforehand in the DFT code, with the same PAW files. A threshold shift is the vacuum step of a blank, which is the same stack with a layer of HfO₂, less this stack's.", "check_against_measurements": "This method missed its check: for six elements, differences between mean shifts were 0.32 V off, where 0.25 was allowed and predicting no change gives 0.44. That supports a large change's direction, and not its size. The other quantities are unchecked. No measured shift was compared for B. Measured with Sr alone, in other stacks: the most negative of five caps of unknown dose (Kirsch et al., Applied Physics Letters, 2008), whose shifts were 0.25 to 0.6 V in size (Sivasubramani et al., VLSI Symposium 2007).", "limits": "There is no silicon channel, gate metal or fixed charge, and the layer was put at the interface by hand. The potentials have no explicit long-range electrostatics. PET-MAD's energies favour large dipoles more than r²SCAN's do, so it probably exaggerates differences between layers. The slab's free faces can set its gap. The melt's height is fixed by an assumed volume for each oxide, which the added thickness mostly repeats.", "note": "This is one small glass. Its step scatters from glass to glass by 0.6 to 1.2 V, depending on the layer, so only the mean of many is a prediction. A state's shares are as the DFT code divides it among the atoms, and another division would give other shares.", "zero_of_the_shifts": "The blank only adds HfO₂ to HfO₂, which should shift nothing, yet its vacuum step lies 0.26 ± 0.05 V from that of the stack with no layer, for an unknown cause. So the zero of these shifts is unsure by about that much, and those from the blank were mostly more negative than the measured ones.", "threshold_shift_of_all_cells_V": {"mean": -0.779, "standard_error": 0.09, "cells": 127, "mean_from_the_stack_with_no_layer": -0.516}, "r2SCAN": {"vacuum_step_hafnia_less_silica_eV": -1.219, "slab_gap_eV": 3.953, "highest_filled_state_shares": {"O": 0.94, "Si": 0.0, "Hf": 0.04, "B": 0.01, "Sr": 0.01}, "lowest_empty_state_shares": {"O": 0.39, "Si": 0.0, "Hf": 0.61, "B": 0.0, "Sr": 0.0}, "threshold_shift_V": -0.325, "largest_force_left_eV_per_angstrom": 0.072, "dopants": {"B": {"effective_coordination_number": 3.21, "oxygen_bond_angstrom": 1.399, "share_of_its_oxygens_on_Si": 0.31, "share_of_its_oxygens_on_Hf": 0.69}, "Sr": {"effective_coordination_number": 5.37, "oxygen_bond_angstrom": 2.532, "share_of_its_oxygens_on_Si": 0.62, "share_of_its_oxygens_on_Hf": 0.48}}, "Si_O_Si_bridges": 42, "oxygens_on_one_Si": 12, "O_O_bonds": 0}, "structure_from_the_learned_potentials": {"cell_angstrom": [10.5, 10.5, 29.0], "elements": "O Si Si Si O O O Si O O O O O O O Si O O Si Si O O Si O O Si O O Si O Si O Si O Si O O O Si O O O O O Si Si O O O Si O O O O Si O O Si O O O O O Si O Si O Si Si Si O O O O O Hf O Hf O O Hf Hf Hf Hf Hf O O O Hf O O O O Hf O Hf O O O O O O O O O O O O O Hf O Hf Hf O Hf Hf O O O O Hf Hf O O O Hf O O Hf O Hf Hf Hf O O O Hf O O O O Hf O O B O O Sr Sr O O O Sr O Sr O O O O B B B", "tags": "111010100110101011000100100011101000011111101111011010101000010100111010111121111111212121222221221212221222122122211111211122211122221122122121111111111111111111", "positions_angstrom": [[10.45, 8.832, 17.612], [7.492, 9.726, 10.364], [1.241, 6.8, 12.402], [6.634, 8.382, 7.607], [5.626, 0.514, 13.176], [3.826, 2.789, 8.922], [9.073, 10.021, 10.315], [9.465, 2.589, 8.375], [0.504, 2.255, 7.911], [0.743, 7.04, 16.115], [1.115, 7.123, 10.798], [0.215, 10.23, 7.869], [8.996, 7.025, 10.983], [9.564, 5.928, 6.188], [6.547, 0.507, 10.677], [0.152, 10.073, 6.233], [9.597, 1.117, 12.398], [7.836, 4.425, 11.164], [8.408, 1.641, 5.938], [4.251, 2.934, 7.383], [5.741, 6.997, 7.609], [4.742, 9.125, 11.432], [5.97, 5.375, 7.53], [7.142, 5.053, 6.466], [7.906, 6.568, 13.085], [5.689, 0.572, 6.2], [8.088, 7.968, 7.064], [10.138, 7.206, 8.498], [10.253, 0.265, 11.236], [10.219, 6.727, 12.996], [6.357, 4.889, 10.585], [8.391, 1.663, 7.573], [3.926, 2.854, 10.515], [6.766, 9.087, 9.049], [2.854, 0.858, 6.246], [1.548, 0.157, 5.574], [4.211, 0.313, 5.53], [0.908, 0.775, 10.108], [10.264, 6.648, 10.005], [8.57, 3.756, 15.094], [5.168, 3.826, 11.026], [10.471, 9.205, 14.734], [2.52, 3.424, 11.074], [4.683, 4.481, 7.083], [10.165, 8.251, 16.071], [5.78, 7.887, 11.767], [6.671, 6.29, 15.48], [9.28, 2.574, 9.981], [3.076, 2.492, 6.321], [9.393, 3.932, 10.879], [10.236, 5.036, 10.03], [6.43, 4.784, 8.966], [10.439, 3.734, 12.135], [9.149, 4.119, 7.979], [6.532, 6.188, 13.857], [2.651, 0.53, 7.856], [1.994, 5.408, 12.632], [9.586, 7.378, 6.965], [9.504, 0.503, 5.54], [8.792, 3.213, 5.54], [6.974, 1.133, 5.35], [4.152, 1.384, 11.193], [6.045, 9.573, 6.695], [5.256, 0.239, 11.66], [5.433, 1.809, 7.237], [8.686, 4.574, 6.485], [0.604, 9.629, 12.108], [1.125, 9.323, 13.589], [1.6, 3.834, 12.372], [1.196, 0.878, 8.49], [7.193, 8.716, 11.647], [10.424, 8.464, 6.067], [8.48, 2.851, 19.965], [3.297, 0.37, 17.995], [1.54, 2.963, 19.936], [1.344, 6.993, 18.077], [10.243, 1.378, 21.835], [6.863, 4.407, 19.55], [4.744, 10.478, 20.057], [2.804, 8.296, 17.735], [4.731, 1.606, 17.23], [10.15, 4.037, 19.565], [10.138, 9.343, 19.529], [6.62, 10.339, 19.772], [6.743, 5.157, 23.224], [6.448, 1.085, 18.131], [4.995, 9.109, 23.588], [5.163, 2.982, 19.96], [4.995, 7.741, 22.118], [5.556, 2.82, 15.874], [3.239, 3.907, 21.638], [6.743, 6.625, 21.829], [10.247, 3.907, 21.641], [10.243, 5.156, 23.227], [3.241, 1.378, 21.833], [8.407, 1.748, 17.829], [4.99, 3.86, 23.588], [1.496, 9.106, 23.59], [5.029, 5.456, 19.461], [10.242, 6.626, 21.833], [1.279, 0.116, 19.474], [1.495, 3.859, 23.6], [1.492, 1.049, 23.65], [8.493, 1.052, 23.649], [6.062, 4.661, 13.771], [8.49, 6.304, 23.647], [6.75, 3.905, 21.641], [4.994, 1.05, 23.642], [2.273, 5.404, 18.723], [4.994, 2.491, 22.117], [6.751, 9.154, 21.635], [1.644, 1.613, 18.175], [1.493, 7.741, 22.115], [1.492, 6.302, 23.648], [8.494, 7.743, 22.116], [3.438, 4.052, 19.561], [7.596, 6.203, 18.41], [5.038, 6.908, 17.606], [3.286, 2.9, 17.889], [8.748, 0.26, 19.284], [10.243, 10.403, 23.221], [3.158, 9.379, 19.422], [8.883, 7.718, 19.918], [8.585, 8.093, 15.986], [3.245, 6.627, 21.833], [6.746, 10.406, 23.22], [10.245, 9.155, 21.634], [8.642, 0.998, 16.111], [6.967, 4.241, 15.818], [6.804, 8.854, 18.666], [1.492, 2.494, 22.124], [8.495, 2.495, 22.122], [3.242, 10.402, 23.22], [8.498, 3.861, 23.599], [3.753, 0.958, 15.527], [10.07, 5.92, 18.684], [3.242, 5.155, 23.225], [6.747, 1.377, 21.83], [7.358, 3.597, 17.761], [4.995, 6.303, 23.65], [8.497, 9.109, 23.591], [6.84, 7.787, 17.039], [3.242, 9.154, 21.633], [1.391, 8.025, 19.939], [8.744, 6.388, 19.283], [1.992, 2.955, 13.625], [1.431, 1.16, 16.142], [10.209, 2.219, 14.484], [3.823, 8.384, 15.487], [4.56, 7.745, 19.858], [1.977, 7.924, 13.35], [5.506, 7.386, 13.32], [4.498, 2.653, 13.729], [2.218, 10.328, 14.251], [7.583, 10.08, 14.44], [10.311, 2.662, 18.01], [8.552, 5.321, 20.28], [5.888, 6.439, 10.964], [5.957, 9.122, 15.91], [2.436, 0.698, 15.347], [4.863, 6.773, 18.934], [9.018, 6.781, 12.346]]}, "structure_after_r2SCAN": {"cell_angstrom": [10.5, 10.5, 29.0], "elements": "O Si Si Si O O O Si O O O O O O O Si O O Si Si O O Si O O Si O O Si O Si O Si O Si O O O Si O O O O O Si Si O O O Si O O O O Si O O Si O O O O O Si O Si O Si Si Si O O O O O Hf O Hf O O Hf Hf Hf Hf Hf O O O Hf O O O O Hf O Hf O O O O O O O O O O O O O Hf O Hf Hf O Hf Hf O O O O Hf Hf O O O Hf O O Hf O Hf Hf Hf O O O Hf O O O O Hf O O B O O Sr Sr O O O Sr O Sr O O O O B B B", "tags": "111010100110101011000100100011101000011111101111011010101000010100111010111121111111212121222221221212221222122122211111211122211122221122122121111111111111111111", "positions_angstrom": [[10.531, 8.901, 17.443], [7.5, 9.778, 10.325], [1.274, 6.831, 12.374], [6.634, 8.382, 7.607], [5.678, 0.538, 13.105], [3.826, 2.789, 8.922], [9.076, 10.072, 10.254], [9.465, 2.589, 8.375], [0.504, 2.255, 7.911], [0.804, 7.08, 15.955], [1.155, 7.116, 10.763], [0.215, 10.23, 7.869], [9.028, 7.085, 10.95], [9.564, 5.928, 6.188], [6.547, 0.561, 10.599], [0.152, 10.073, 6.233], [9.59, 1.074, 12.396], [7.846, 4.451, 11.156], [8.408, 1.641, 5.938], [4.251, 2.934, 7.383], [5.741, 6.997, 7.609], [4.756, 9.172, 11.348], [5.97, 5.375, 7.53], [7.142, 5.053, 6.466], [7.927, 6.662, 13.031], [5.689, 0.572, 6.2], [8.088, 7.968, 7.064], [10.138, 7.206, 8.498], [10.256, 0.275, 11.198], [10.249, 6.782, 12.964], [6.367, 4.92, 10.583], [8.391, 1.663, 7.573], [3.929, 2.894, 10.502], [6.766, 9.087, 9.049], [2.854, 0.858, 6.246], [1.548, 0.157, 5.574], [4.211, 0.313, 5.53], [0.916, 0.81, 10.099], [10.289, 6.657, 9.994], [8.616, 3.852, 14.878], [5.166, 3.865, 11.02], [10.571, 9.286, 14.623], [2.518, 3.478, 11.02], [4.683, 4.481, 7.083], [10.245, 8.302, 15.917], [5.799, 7.947, 11.706], [6.723, 6.362, 15.388], [9.278, 2.583, 9.981], [3.076, 2.492, 6.321], [9.397, 3.944, 10.873], [10.234, 5.049, 10.028], [6.43, 4.784, 8.966], [10.463, 3.729, 12.111], [9.149, 4.119, 7.979], [6.55, 6.274, 13.776], [2.651, 0.53, 7.856], [1.996, 5.428, 12.623], [9.586, 7.378, 6.965], [9.504, 0.503, 5.54], [8.792, 3.213, 5.54], [6.974, 1.133, 5.35], [4.153, 1.427, 11.182], [6.045, 9.573, 6.695], [5.271, 0.277, 11.6], [5.433, 1.809, 7.237], [8.686, 4.574, 6.485], [0.635, 9.625, 12.0], [1.21, 9.387, 13.472], [1.623, 3.859, 12.337], [1.196, 0.878, 8.49], [7.211, 8.786, 11.621], [10.424, 8.464, 6.067], [8.606, 2.968, 19.787], [3.383, 0.459, 17.814], [1.656, 3.07, 19.753], [1.45, 7.082, 17.899], [10.363, 1.502, 21.647], [6.974, 4.536, 19.377], [4.85, 10.592, 19.847], [2.889, 8.398, 17.55], [4.839, 1.668, 17.095], [10.263, 4.159, 19.379], [10.249, 9.455, 19.352], [6.732, 10.461, 19.61], [6.863, 5.282, 23.036], [6.576, 1.219, 17.986], [5.115, 9.234, 23.4], [5.283, 3.094, 19.76], [5.115, 7.866, 21.93], [5.667, 2.875, 15.743], [3.359, 4.031, 21.45], [6.863, 6.749, 21.641], [10.367, 4.031, 21.453], [10.363, 5.28, 23.039], [3.361, 1.502, 21.645], [8.528, 1.851, 17.691], [5.11, 3.984, 23.401], [1.616, 9.23, 23.402], [5.126, 5.57, 19.257], [10.362, 6.75, 21.646], [1.38, 0.22, 19.294], [1.615, 3.983, 23.413], [1.612, 1.173, 23.462], [8.613, 1.176, 23.461], [6.064, 4.762, 13.648], [8.61, 6.428, 23.46], [6.87, 4.029, 21.453], [5.114, 1.174, 23.454], [2.37, 5.487, 18.529], [5.114, 2.615, 21.929], [6.871, 9.278, 21.447], [1.75, 1.723, 18.002], [1.612, 7.865, 21.927], [1.612, 6.427, 23.46], [8.614, 7.867, 21.928], [3.55, 4.154, 19.37], [7.687, 6.33, 18.268], [5.124, 7.058, 17.428], [3.397, 2.99, 17.703], [8.866, 0.377, 19.142], [10.363, 10.527, 23.033], [3.255, 9.482, 19.239], [9.001, 7.828, 19.752], [8.67, 8.146, 15.807], [3.365, 6.751, 21.645], [6.866, 10.53, 23.032], [10.365, 9.279, 21.446], [8.759, 1.069, 15.99], [7.052, 4.314, 15.68], [6.931, 8.973, 18.517], [1.612, 2.618, 21.936], [8.615, 2.619, 21.934], [3.362, 10.526, 23.032], [8.618, 3.985, 23.411], [3.845, 1.025, 15.377], [10.163, 6.036, 18.506], [3.362, 5.279, 23.037], [6.867, 1.501, 21.642], [7.51, 3.72, 17.599], [5.115, 6.427, 23.463], [8.617, 9.233, 23.403], [6.942, 7.904, 16.894], [3.362, 9.278, 21.445], [1.501, 8.124, 19.755], [8.848, 6.501, 19.128], [2.055, 2.968, 13.566], [1.528, 1.246, 15.989], [10.277, 2.291, 14.418], [3.961, 8.567, 15.338], [4.664, 7.858, 19.682], [2.044, 7.976, 13.261], [5.515, 7.468, 13.26], [4.572, 2.708, 13.627], [2.294, 10.426, 14.084], [7.722, 10.17, 14.265], [10.429, 2.785, 17.82], [8.67, 5.429, 20.121], [5.922, 6.487, 10.925], [6.092, 9.278, 15.789], [2.524, 0.792, 15.184], [4.962, 6.893, 18.754], [9.05, 6.847, 12.31]]}, "run_times": ["melt and quench of 2 cells with the learned potential PET-MAD, 64 runs (162 atoms): 2,868 to 6,389 s each on 4 vCPUs (AMD EPYC).", "r²SCAN relaxation, 128 runs (162 atoms): 114 to 1,656 s each on 16 vCPUs (AMD EPYC, Intel Xeon).", "HSE06 single point, 4 runs (162 atoms): 556 to 766 s each on 16 vCPUs (AMD EPYC, Intel Xeon)."]}